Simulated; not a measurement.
{"formula": "Ca3Al3NbSi2O14", "space_group": "P321", "property": "point defect", "of": {"defect": "interstitial H"}, "method": {"name": "r²SCAN supercell at one k-point, searched from several starting structures in PBEsol, corrected for its size, and set against HSE06's band edges", "program": "VASP 6.6.1, with our DFT code for the band edges and the permittivity, and pydefect 0.10.1 for the correction"}, "notes": ["Charges from +1 to −1 were calculated, in a supercell of 69 atoms whose images lie 9.4 Å apart. There, at one mean-value k-point, away from Γ, VASP relaxed eleven defect structures with PBEsol, and then, with r²SCAN, the best at each charge that the defect held. A relaxation stops, often at its first step in the second functional, once it is predicted to gain under 4 meV more in the first or 8 meV in the second, and that gain is counted. One that runs out of steps may have up to 50 meV left. The size correction (after Kumagai and Oba) uses a static permittivity of 14.0 to 17.0 by axis.", "Only its likeliest places were calculated, so a lower one may have been missed. Only the nearest neighbours are listed, so longer bonds may be left out. In such a compound of Nb, HSE06's gap may be too wide as well as too narrow, and the levels' depths err with it. The edges' error also passes into the formation energies of charged states, and of those with a shallow or localised carrier.", "The remaining notes are on the crystal's structure and ground state.", "In a wide-gap oxide of Ti, V, Nb, Ta, Mo or W, the gap in r²SCAN is typically 0 to 15% below the measured edge of absorption, by our tests."], "caution": "Some of these results are doubtful; see the notes after them.", "structure": {"cell": {"a": 8.011, "c": 4.911}, "sites": [["Ca", "3e", 0.4232, 0, 0], ["Al", "3f", 0.7435, 0, 0.5], ["Nb", "1a", 0, 0, 0], ["Si", "2d", "1/3", "2/3", 0.4558], ["O", "2d", "1/3", "2/3", 0.7812], ["O", "6g", 0.0905, 0.2269, 0.7579], ["O", "6g", 0.155, 0.6835, 0.3197]], "relaxed_in": "r²SCAN", "starting_structure": "a calculated one from the Materials Cloud three-dimensional crystals database, as copied in the data set Massive Atomic Diversity"}, "values": {"host_band_gap_eV": 5.59, "stable_charges": [1, 0, -1], "transition_levels": [{"charges": "+1/0", "above_valence_band_eV": 4.22, "below_conduction_band_eV": 1.37, "kind": "electron localised at the defect"}, {"charges": "0/-1", "above_valence_band_eV": null, "below_conduction_band_eV": null}], "formation_energy_with_fermi_level_at_valence_band_top_eV": {"+1": -2.43, "0": 1.79, "-1": 6.78}, "formation_energy_with_fermi_level_in_mid_gap_eV": 0.37, "growth_for_these_energies": {"favours_the_defect": "most", "chemical_potentials_from_elements_at_0_K_eV": {"H": -0.71}, "in_equilibrium_with": ["H₂ gas at 1000 K and 1 bar"]}, "unpaired_electrons": {"+1": 0, "0": 1, "-1": 0}, "capture_of_a_carrier": {"charge_before": 0, "captures": "hole", "zero_phonon_line_eV": 4.22, "relaxation_energy_eV": 1.18, "mean_phonon_energy_meV": 90, "huang_rhys_factor": 13.1, "classical_barrier_to_nonradiative_capture_eV": 1.96, "emission_peak_if_radiative_eV": 3.04, "emission_width_at_300_K_eV": 0.79}}, "ground_state": {"method": "r²SCAN", "program": "our DFT code", "energy_above_hull_meV_per_atom": 17, "magnetic_order": "none"}, "notes_on_the_results": {"notes": ["Aligned by the mean electrostatic potential, HSE06's valence-band top lies 0.77 eV below r²SCAN's, and its conduction-band bottom 0.39 eV above r²SCAN's, whose gap is 4.43 eV with the supercell's settings. Unless it is said below, a deep level stays put while those edges move, so its depth changes by that edge's shift.", "At the level (+1/0) the electron is localised on a single Nb (one with 6 O neighbours). Its energy is taken from the orbital that it fills, in the distorted cell with that orbital empty, since r²SCAN would spread it out, and moves with the conduction-band bottom from r²SCAN to HSE06. The level (0/−1) isn't settled, since if the localised electron comes out too deep, it comes out too near the conduction band. The crossing (+1/−1) doesn't depend on that, and lies 4.61 eV above the valence-band top.", "At a charge of +1, it has 1 O at 1.03 Å. At a charge of −1, it has 1 Si at 1.63 Å and 1 Ca at 2.17 Å. At a charge of 0 the defect has the localised electron. 81% of its orbital is on one Nb. The Nb's 6 bonds to O, of 1.97 to 2.07 Å, lengthen by between 0.01 and 0.16 Å.", "At a charge of 0 the defect can capture a hole from the valence-band top, which frees 4.22 eV. The atoms then move, by 2.8 amu^½ Å in mass-weighted distance, and give 1.18 eV to phonons, so the emission peaks at 3.04 eV. Of that relaxation, 0.44 eV is the correction for the cell's size, mostly for the ions' polarisation beyond it. The motion and its forces are only those within the cell. By the forces that set off that motion, the phonons' mean energy is 90 meV, and so the Huang–Rhys factor is 13. That makes the band 0.77 eV wide at half its height in the cold, and 0.79 eV at 300 K. The two states' parabolas cross 2.0 eV up, which is the classical barrier to capture without light. Any error in HSE06's gap passes into these energies. Stiff modes rule the phonons' mean energy, so the Huang–Rhys factor is a lower bound. The hole is taken from its band's edge, though by this method it first traps itself in this crystal, by 1.19 eV, which would lower the zero-phonon line by as much. In our tests in GaN, this method's emission peaks were 0.15 to 0.9 eV too low.", "By this method an electron also traps itself in the perfect crystal, by 0.92 eV, so no more than the rest of its depth binds it to the defect.", "These numbers aren't settled, and are only for information. Counted from the valence-band top, the runs put the level (0/−1) at 4.99 eV.", "H₂ is taken as no richer than at 1000 K and 1 bar, and all else is at 0 K. Steam and hydrogen's other gaseous compounds are counted only as solids at 0 K, so in a crystal that hydrogen reduces easily the true formation energy is higher. With the Fermi level less than 2.43 eV above the valence-band top its energy is below zero, so it would form until it had pushed the Fermi level back."], "on_the_method": {"known_error": "This sort of defect wasn't checked systematically, but donors' levels deeper than 0.1 eV were 0.4 eV from measured ones on average, and anion vacancies' 0.6 eV; formation energies were 0.5 eV off for Schottky and Frenkel pairs, nearly all in halides, and a like calculation of neutral oxygen vacancies was 0.8 eV off."}}, "run_times": {"this_property": ["Our DFT code, r²SCAN single point (23 atoms, 36 k-points): 12 s on 4 vCPUs (AMD EPYC).", "Our DFT code, HSE06 single point with band energies (23 atoms, 36 k-points, bands at 5 k-points): 79 s on 16 vCPUs (AMD EPYC).", "Our DFT code, r²SCAN single point with band energies (23 atoms, 72 k-points, bands at 4 k-points): 16 s on 4 vCPUs (AMD EPYC).", "Our DFT code, r²SCAN DFPT Γ-point phonons, permittivity and Born charges with their ground state (23 atoms, 36 k-points, further k-points of its own for the field's response): 42 s on 16 vCPUs (AMD EPYC).", "pydefect, finite-size charge corrections, 17 runs: 2 to 5 s each on 4 vCPUs (AMD EPYC), summing to 52 s.", "Its runs, timed or not, include those on the perfect crystal, and any on an element, but not those behind its hull of competing phases."]}}